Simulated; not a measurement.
{"material": "amorphous SiO₂/largely crystalline HfO₂ with an oxide layer of 75% Dy and 25% Al", "family": "dipole layers between amorphous silica and largely crystalline hafnia", "design": {"dopant": "Dy", "codopant": "Al", "share": 25}, "added_cations_1e14_per_cm2": {"Al": 1.81, "Dy": 5.44}, "method": "Learned potentials made this structure. NEP89 quenched the two films, and PET-MAD relaxed them, and then, with every mass set to 25 u, melted the middle of the stack at 5000 K, held it at 3200 K for 4.5 ps, cooled it to 1400 K in 9 ps and then to 100 K, and relaxed it. r²SCAN in our DFT code at 500 eV (PAW, Γ point, dipole correction) then relaxed it for up to 12 steps, towards 0.12 eV/Å. Atoms tagged 0 stayed where the potentials put them, and those tagged 2 moved as one body. The undoped stacks' and crystalline oxides' values were calculated beforehand in our DFT code, with the same PAW files. A threshold shift is the vacuum step of a blank, which is the same stack with a layer of HfO₂, less this stack's. The learned potential is poor for open 4f shells, so it melted Y in place of Dy, and only the DFT relaxation tells the two apart. There Dy is trivalent, with its 4f electrons held in the core, so their levels are left out of the gap.", "check_against_measurements": "This method missed its check: for six elements, differences between mean shifts were 0.32 V off, where 0.25 was allowed and predicting no change gives 0.44. That supports a large change's direction, and not its size. The other quantities are unchecked. Measured with Al alone, in other stacks: +40 mV for each 10¹⁴/cm² (Suarez-Segovia et al., IEEE Electron Device Letters), and +0.12 V for 0.56 nm of its oxide (Zheng et al., IEEE Transactions on Electron Devices, 2022). Measured with Dy alone, in other stacks: about −0.25 V from a 1 nm cap, of which an unknown share reached the interface (Van Elshocht et al., Journal of Vacuum Science and Technology B 27, 209, 2009).", "limits": "There is no silicon channel, gate metal or fixed charge, and the layer was put at the interface by hand. The potentials have no explicit long-range electrostatics. PET-MAD's energies favour large dipoles more than r²SCAN's do, so it probably exaggerates differences between layers. The slab's free faces can set its gap. The melt's height is fixed by an assumed volume for each oxide, which the added thickness mostly repeats.", "note": "This is one small glass. Its step scatters from glass to glass by 0.6 to 1.2 V, depending on the layer, so only the mean of many is a prediction. A state's shares are as our DFT code divides it among the atoms, and another division would give other shares.", "caution": "Some of these results are doubtful; see the notes after them.", "zero_of_the_shifts": "The blank only adds HfO₂ to HfO₂, which should shift nothing, yet its vacuum step lies 0.26 ± 0.05 V from that of the stack with no layer, for an unknown cause. So the zero of these shifts is unsure by about that much, and those from the blank were mostly more negative than the measured ones.", "threshold_shift_of_all_cells_V": {"mean": -0.287, "standard_error": 0.082, "cells": 128, "mean_from_the_stack_with_no_layer": -0.023}, "r2SCAN": {"vacuum_step_hafnia_less_silica_eV": -2.692, "slab_gap_eV": 3.461, "highest_filled_state_shares": {"Si": 0.03, "O": 0.95, "Hf": 0.0, "Dy": 0.02, "Al": 0.0}, "lowest_empty_state_shares": {"Si": 0.0, "O": 0.39, "Hf": 0.61, "Dy": 0.0, "Al": 0.0}, "threshold_shift_V": 0.29, "largest_force_left_eV_per_angstrom": 0.591, "dopants": {"Al": {"effective_coordination_number": 3.94, "oxygen_bond_angstrom": 1.763, "share_of_its_oxygens_on_Si": 0.12, "share_of_its_oxygens_on_Hf": 0.88}, "Dy": {"effective_coordination_number": 5.21, "oxygen_bond_angstrom": 2.268, "share_of_its_oxygens_on_Si": 0.29, "share_of_its_oxygens_on_Hf": 0.82}}, "Si_O_Si_bridges": 40, "oxygens_on_one_Si": 16, "O_O_bonds": 0}, "structure_from_the_learned_potentials": {"cell_angstrom": [10.5, 10.5, 29.0], "elements": "Si O O O O O Si Si Si O O Si O O O O Si O Si O O Si Si O O O Si O O Si O O Si Si O Si O Si O O Si Si Si O O O O O Si O O O O O O O O O Si O O O Si O Si O Si O O O Si O Hf Hf Hf O O O O O O O O O O O O Hf Hf Hf O O Hf Hf Hf O Hf Hf O Hf Hf O O O O O Hf O O O Hf Hf O Hf O O O Hf O Hf O O O O O O O O Hf O O O O O O Hf Hf Hf O Hf O O O O Dy O O O Dy O O O O Al O O Al O Dy Dy Dy O Dy O", "tags": "11100010111010010101100000010100011110001100100101010010101101101001010122221122211221111112112221212121112211112111221221111222221221212221112211111111111111111111", "positions_angstrom": [[9.807, 6.655, 10.939], [9.015, 5.577, 10.016], [5.383, 0.92, 10.487], [1.648, 9.165, 5.783], [3.771, 7.743, 5.405], [7.476, 1.032, 6.046], [3.322, 3.235, 12.745], [8.667, 5.42, 8.459], [7.729, 7.028, 13.183], [2.842, 2.236, 13.868], [8.231, 2.914, 12.874], [5.131, 8.196, 6.192], [6.907, 10.205, 12.713], [7.151, 5.95, 8.339], [3.136, 3.356, 7.348], [3.416, 6.953, 12.631], [9.757, 3.975, 6.437], [9.025, 6.553, 12.344], [4.71, 3.02, 7.32], [3.667, 2.664, 11.27], [1.79, 4.204, 9.64], [0.182, 9.459, 6.399], [2.316, 7.725, 6.101], [6.136, 0.165, 8.068], [9.752, 8.157, 6.062], [8.655, 4.036, 7.625], [6.038, 0.501, 6.508], [1.935, 8.948, 11.462], [9.465, 2.635, 5.632], [1.211, 4.569, 11.116], [4.958, 1.707, 6.382], [1.26, 6.576, 5.682], [10.224, 6.617, 6.247], [3.345, 8.151, 11.558], [8.297, 4.335, 17.462], [5.102, 2.496, 10.484], [8.301, 8.029, 14.304], [5.891, 5.716, 7.35], [1.317, 1.88, 8.65], [0.708, 3.971, 7.154], [6.557, 0.144, 9.647], [9.805, 3.309, 13.026], [0.189, 0.71, 8.809], [9.818, 6.382, 7.818], [6.223, 7.765, 15.974], [0.458, 9.828, 7.975], [9.933, 0.17, 5.683], [7.944, 0.762, 10.137], [9.016, 1.282, 6.399], [10.384, 3.727, 11.55], [6.062, 6.858, 6.176], [0.166, 0.239, 10.371], [9.345, 1.273, 8.02], [4.539, 5.926, 8.242], [3.618, 7.552, 10.078], [2.402, 7.455, 7.711], [10.015, 8.186, 10.469], [9.585, 5.311, 5.508], [0.385, 9.337, 11.275], [2.19, 4.413, 12.43], [4.741, 8.423, 7.763], [4.475, 9.203, 12.028], [6.09, 9.128, 11.853], [5.104, 2.772, 8.865], [4.716, 8.166, 16.428], [5.697, 9.625, 5.686], [1.774, 3.389, 8.219], [0.829, 6.126, 11.11], [5.662, 4.224, 6.75], [7.093, 5.684, 13.865], [3.788, 7.325, 8.518], [6.428, 9.133, 10.247], [4.356, 4.329, 23.155], [7.856, 9.582, 23.173], [6.106, 1.665, 22.058], [7.856, 0.55, 21.781], [2.479, 1.916, 19.945], [6.171, 1.93, 19.944], [6.108, 8.287, 23.542], [4.357, 3.076, 21.57], [7.86, 8.331, 21.588], [2.895, 9.617, 19.29], [4.267, 5.392, 15.924], [6.104, 5.476, 23.588], [6.103, 0.231, 23.594], [1.326, 7.686, 17.545], [6.108, 7.072, 20.002], [1.116, 8.428, 19.38], [2.423, 0.721, 18.117], [4.398, 8.27, 19.51], [2.831, 4.329, 19.162], [4.356, 0.549, 21.773], [8.346, 8.194, 16.211], [9.492, 5.832, 18.259], [4.355, 9.583, 23.17], [0.856, 0.55, 21.774], [0.856, 4.331, 23.161], [7.61, 8.318, 19.498], [4.358, 8.329, 21.587], [6.494, 3.912, 13.322], [7.854, 4.329, 23.159], [1.733, 4.765, 15.549], [2.606, 0.233, 23.591], [4.45, 4.242, 13.435], [0.506, 10.213, 18.72], [0.692, 4.906, 18.051], [2.608, 6.919, 22.068], [9.602, 3.037, 23.534], [9.406, 4.501, 19.796], [9.638, 6.532, 16.216], [4.381, 3.14, 19.458], [0.866, 3.374, 19.421], [9.609, 8.29, 23.544], [9.597, 0.686, 17.632], [9.802, 9.596, 16.229], [8.013, 9.7, 17.977], [7.856, 5.805, 21.775], [9.605, 1.668, 22.062], [9.557, 1.968, 16.04], [9.607, 6.92, 22.069], [2.608, 5.478, 23.588], [4.175, 1.796, 17.963], [9.506, 1.917, 19.683], [5.935, 4.22, 18.717], [2.651, 7.127, 19.938], [2.607, 3.038, 23.526], [0.851, 3.077, 21.576], [9.607, 0.232, 23.595], [2.606, 1.666, 22.057], [7.855, 3.077, 21.573], [6.788, 3.452, 15.361], [9.606, 5.478, 23.588], [0.858, 5.802, 21.774], [9.67, 7.435, 19.716], [0.856, 8.328, 21.587], [7.833, 3.199, 19.384], [0.856, 9.584, 23.169], [6.107, 6.92, 22.067], [6.105, 3.035, 23.528], [3.129, 5.959, 14.278], [4.659, 9.64, 17.084], [7.764, 7.012, 17.913], [4.357, 5.802, 21.77], [2.606, 8.29, 23.541], [6.214, 5.406, 16.765], [10.202, 9.662, 12.674], [6.547, 7.622, 12.302], [9.944, 4.38, 14.236], [2.639, 5.782, 17.503], [0.006, 1.931, 13.442], [5.983, 9.558, 19.634], [7.718, 1.876, 17.712], [1.245, 6.937, 14.374], [8.161, 2.967, 16.303], [4.485, 7.177, 17.785], [1.923, 0.348, 16.205], [0.243, 5.678, 15.056], [0.947, 2.159, 17.816], [6.016, 0.536, 18.093], [8.692, 0.69, 12.137], [1.21, 2.361, 15.236], [3.47, 7.861, 15.418], [1.281, 8.839, 15.488], [6.098, 3.396, 11.391]]}, "structure_after_r2SCAN": {"cell_angstrom": [10.5, 10.5, 29.0], "elements": "Si O O O O O Si Si Si O O Si O O O O Si O Si O O Si Si O O O Si O O Si O O Si Si O Si O Si O O Si Si Si O O O O O Si O O O O O O O O O Si O O O Si O Si O Si O O O Si O Hf Hf Hf O O O O O O O O O O O O Hf Hf Hf O O Hf Hf Hf O Hf Hf O Hf Hf O O O O O Hf O O O Hf Hf O Hf O O O Hf O Hf O O O O O O O O Hf O O O O O O Hf Hf Hf O Hf O O O O Dy O O O Dy O O O O Al O O Al O Dy Dy Dy O Dy O", "tags": "11100010111010010101100000010100011110001100100101010010101101101001010122221122211221111112112221212121112211112111221221111222221221212221112211111111111111111111", "positions_angstrom": [[9.808, 6.577, 10.948], [9.016, 5.523, 10.017], [5.454, 0.907, 10.504], [1.648, 9.165, 5.783], [3.771, 7.743, 5.405], [7.476, 1.032, 6.046], [3.254, 3.058, 12.716], [8.667, 5.42, 8.459], [7.642, 6.893, 13.085], [2.718, 2.043, 13.795], [8.169, 2.756, 12.729], [5.131, 8.196, 6.192], [6.879, 10.024, 12.669], [7.151, 5.95, 8.339], [3.136, 3.356, 7.348], [3.386, 6.785, 12.583], [9.757, 3.975, 6.437], [9.023, 6.466, 12.349], [4.71, 3.02, 7.32], [3.632, 2.53, 11.235], [1.816, 4.198, 9.634], [0.182, 9.459, 6.399], [2.316, 7.725, 6.101], [6.136, 0.165, 8.068], [9.752, 8.157, 6.062], [8.655, 4.036, 7.625], [6.038, 0.501, 6.508], [1.92, 8.856, 11.589], [9.465, 2.635, 5.632], [1.195, 4.481, 11.105], [4.958, 1.707, 6.382], [1.26, 6.576, 5.682], [10.224, 6.617, 6.247], [3.332, 8.024, 11.58], [8.152, 3.975, 17.341], [5.079, 2.462, 10.455], [8.103, 7.964, 14.185], [5.891, 5.716, 7.35], [1.317, 1.88, 8.65], [0.708, 3.971, 7.154], [6.548, 0.078, 9.624], [9.752, 3.133, 12.897], [0.189, 0.71, 8.809], [9.818, 6.382, 7.818], [6.044, 7.976, 15.989], [0.458, 9.828, 7.975], [9.933, 0.17, 5.683], [7.987, 0.569, 10.11], [9.016, 1.282, 6.399], [10.367, 3.599, 11.452], [6.062, 6.858, 6.176], [0.192, 0.176, 10.373], [9.345, 1.273, 8.02], [4.539, 5.926, 8.242], [3.567, 7.542, 10.067], [2.402, 7.455, 7.711], [10.017, 8.112, 10.46], [9.585, 5.311, 5.508], [0.399, 9.26, 11.216], [2.154, 4.281, 12.428], [4.741, 8.423, 7.763], [4.452, 9.082, 12.062], [6.049, 8.979, 11.784], [5.104, 2.772, 8.865], [4.475, 7.932, 16.36], [5.697, 9.625, 5.686], [1.774, 3.389, 8.219], [0.817, 6.043, 11.152], [5.662, 4.224, 6.75], [7.008, 5.567, 13.78], [3.788, 7.325, 8.518], [6.315, 9.067, 10.177], [4.19, 3.828, 22.97], [7.69, 9.081, 22.988], [5.94, 1.164, 21.874], [7.69, 0.049, 21.596], [2.359, 1.394, 19.748], [6.024, 1.447, 19.739], [5.942, 7.786, 23.358], [4.191, 2.575, 21.385], [7.694, 7.83, 21.403], [2.617, 9.156, 19.281], [4.137, 5.054, 15.863], [5.938, 4.976, 23.403], [5.937, -0.27, 23.41], [0.756, 6.776, 17.726], [5.92, 6.624, 19.823], [0.893, 7.962, 19.313], [2.345, 0.127, 17.836], [4.2, 7.908, 19.349], [2.658, 3.836, 19.018], [4.19, 0.048, 21.588], [8.183, 7.926, 16.108], [9.512, 5.48, 18.035], [4.189, 9.082, 22.985], [0.69, 0.049, 21.589], [0.69, 3.83, 22.976], [7.442, 7.847, 19.324], [4.192, 7.828, 21.402], [6.432, 3.789, 13.251], [7.688, 3.828, 22.974], [1.611, 4.626, 15.414], [2.44, -0.268, 23.406], [4.407, 4.018, 13.398], [0.388, 9.676, 18.399], [0.508, 4.198, 17.734], [2.442, 6.418, 21.883], [9.436, 2.536, 23.349], [9.285, 4.089, 19.606], [9.379, 6.194, 15.988], [4.192, 2.612, 19.282], [0.714, 2.834, 19.21], [9.443, 7.788, 23.359], [9.53, 0.309, 17.411], [9.677, 9.305, 15.941], [7.982, 9.3, 17.876], [7.69, 5.304, 21.59], [9.439, 1.167, 21.878], [9.44, 1.674, 15.854], [9.441, 6.419, 21.884], [2.442, 4.977, 23.403], [4.038, 1.348, 17.744], [9.384, 1.464, 19.464], [5.747, 3.766, 18.578], [2.52, 6.647, 19.767], [2.441, 2.537, 23.341], [0.685, 2.576, 21.392], [9.441, -0.268, 23.41], [2.44, 1.165, 21.872], [7.689, 2.576, 21.388], [6.684, 3.198, 15.227], [9.44, 4.977, 23.404], [0.692, 5.301, 21.589], [9.433, 6.956, 19.658], [0.69, 7.827, 21.402], [7.724, 2.811, 19.191], [0.69, 9.083, 22.984], [5.941, 6.419, 21.882], [5.939, 2.534, 23.343], [3.018, 5.75, 14.224], [4.147, 9.294, 17.198], [7.612, 6.598, 17.727], [4.191, 5.301, 21.585], [2.44, 7.789, 23.356], [6.07, 4.999, 16.795], [10.24, 9.533, 12.671], [6.52, 7.438, 12.093], [9.894, 4.166, 14.112], [2.45, 5.342, 17.461], [-0.068, 1.74, 13.31], [5.832, 9.122, 19.414], [7.586, 1.49, 17.502], [1.091, 6.777, 14.182], [8.036, 2.639, 16.159], [4.353, 6.825, 17.623], [1.756, -0.001, 15.877], [0.114, 5.531, 14.9], [0.852, 1.605, 17.606], [5.91, 0.104, 17.887], [8.609, 0.568, 12.114], [1.086, 2.212, 15.184], [3.302, 7.586, 15.31], [0.903, 8.941, 14.538], [6.048, 3.411, 11.32]]}, "notes_on_the_results": {"known_limit": "Where our DFT code holds a lanthanide's 4f shell in the core, it uses pslibrary's PAW files with an added f projector. That projector was set by agreement with VASP, so a repeat in VASP isn't wholly independent. "}, "run_times": ["melt and quench of 2 cells with the learned potential PET-MAD, 64 runs (164 atoms): 2,226 to 5,604 s each on 4 vCPUs (AMD EPYC, Intel Xeon).", "r²SCAN relaxation in our DFT code, 128 runs (164 atoms): 126 to 999 s each on 16 vCPUs (AMD EPYC, Intel Xeon).", "HSE06 single point in our DFT code, 4 runs (164 atoms): 630 to 1,630 s each on 16 vCPUs (AMD EPYC, Intel Xeon)."]}